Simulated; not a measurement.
{"formula": "Fe2AlGe", "space_group": "P4/mmm", "property": "surface energy and work function", "of": {"face": "(0 0 1)", "terminations": ["AlGe, with 2 Fe at 1.50 Å beneath it as cut", "2 Fe, with AlGe at 1.50 Å beneath it as cut"]}, "method": {"name": "r²SCAN on a slab", "program": "dft", "known_error": "In our r²SCAN tests on four faces of Fe and Ni, work functions were 0.25 to 1.0 eV too low, and Fe's mean surface energy matched measurement; other magnets' are untested."}, "notes": ["The slab was started in the crystal's magnetic order, and no other was tried at the face.", "The surface stress is rough: in our test on one face of a metal, it went from 0.8 to 1.9 N/m with the mesh and the thickness.", "The moments are sizes, for each element's outermost atoms, however deep those lie. Each is within a sphere whose radius is about 0.4 of its atom's shortest bond, so a change in that bond at the face changes the value by that alone.", "The cut breaks 24.5 Fe–Al (2.52 Å) and 24.5 Fe–Ge (2.52 Å) bonds per nm², for the two new faces together.", "The slab's two sides differ, so its energy and stress are their means, and any pair of numbers is in the order of the terminations.", "The slab is bare and stoichiometric. A learned potential (PET-OMat) chose its cut and starting positions, from which r²SCAN relaxed it, with its middle held. A reconstruction may have been missed, and no other thickness was tried.", "The remaining notes are on the crystal's structure and ground state.", "r²SCAN puts the magnetic metals Cr, Fe and Co too low in energy beside many of their compounds, so one that has been made can seem unstable, most of all where that element is among its competing phases.", "r²SCAN can give a metal moments that are too large, or that the real one lacks, and can choose the wrong order."], "caution": "Some of these results are doubtful; see the notes after them.", "values": {"mean_surface_energy_J_per_m2": 1.89, "work_function_eV": [4.07, 4.05], "mean_tensile_surface_stress_averaged_over_directions_N_per_m": 1.7, "outer_atoms_move_out_from_slab_middle_A": [{"Al": -0.2, "Ge": 0.05}, {"Fe": 0.07}], "moment_within_spheres_of_topmost_atoms_μB": [{"Fe": 1.77}, {"Fe": 2.95}], "their_moment_within_spheres_in_the_crystal_μB": [{"Fe": 1.91}, {"Fe": 1.91}]}, "structure": {"cell": {"a": 4.04, "c": 3.002}, "sites": [["Fe", "2e", 0, 0.5, 0.5], ["Al", "1a", 0, 0, 0], ["Ge", "1c", 0.5, 0.5, 0]], "relaxed_in": "r²SCAN", "starting_structure": "a calculated one from the Alexandria database", "slab": {"atoms": 16, "thickness_A": 12.0, "surface_cell": {"a": 4.04, "b": 4.04, "gamma": 90.0}}}, "ground_state": {"method": "r²SCAN", "program": "dft", "energy_above_hull_meV_per_atom": 175, "magnetic_order": "antiferromagnetic", "kind_of_order_is_decided_in_this_method": false}, "notes_on_the_results": {"notes": ["Those differ slightly, which adds to the error of any difference between the runs, and can by itself fail a check.", "Another cut of this face gives 1.74 J/m².", "Another cut of this face gives 1.8 J/m².", "The remaining notes are on the crystal's structure and ground state.", "The magnetic order is undecided, since a last start reached a state below the one that is given, and no other orders were tried there.", "Relaxed from the opposed order's symmetrised structure and larger moments, the crystal reaches a state with parallel spins that lies 33 meV per Fe below the state that is given."]}, "run_times": {"this_property": ["The learned potential PET-OMat, first guess at the structure, which DFT may not use (4 atoms): 8 s on 4 vCPUs (AMD EPYC).", "The learned potential PET-OMat, screening and relaxations of candidate slabs, 3 runs (at most 96 atoms): from 19 s (1 face) to 2.3 min (13 faces) on 16 vCPUs (AMD EPYC), summing to 3.2 min.", "r²SCAN relaxation in a fixed cell, 4 runs (spin-polarised, cell with vacuum): from 35 s (12 atoms, 108 k-points, 6 steps) to 3.2 min (24 atoms, 64 k-points, 13 steps) on 16 vCPUs (AMD EPYC), summing to 6.7 min.", "r²SCAN single point, 8 runs (spin-polarised): from 14 s (4 atoms, 4,284 k-points) to 5.1 min (24 atoms, 121 k-points, cell with vacuum) on 16 vCPUs, summing to 11 min.", "r²SCAN relaxation in a fixed cell (16 atoms, 81 k-points, spin-polarised, cell with vacuum, 6 steps): 3.4 min on 16 vCPUs (AMD EPYC).", "r²SCAN single point (16 atoms, 196 k-points, spin-polarised, cell with vacuum): 2.4 min on 16 vCPUs (AMD EPYC).", "Together these used 7.0 vCPU-hours.", "These runs were for 5 cuts of its faces together."]}}